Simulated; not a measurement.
{"material": "AlN with B on 16.7% of the cation sites, as a (0001) film at +1% biaxial strain", "series": ["AlN with 8 X on cation sites, in a cell of 48 formula units, as a film at +1% strain: the element X changes", "AlN with n B on cation sites, in a cell of 48 formula units, as a film at +1% strain: the number n changes", "AlN with 8 B on cation sites, in a cell of 48 formula units, as a film: the strain changes", "Wurtzites with 8 B on cation sites, in a cell of 48 formula units, as a film at +1% strain: the host changes"], "method": "Plane-wave PAW DFT in our DFT code, with static nuclei, in a neutral periodic cell of 48 formula units, Al40B8N48. Structures were searched with the learned potential PET-MAD, which also proposed the steps, and relaxed on r²SCAN+rVV10's forces at the k-point (¼, ¼, ¼). Values in r²SCAN, PBEsol and LDA are each relaxed again in that functional, on its own lattice, and HSE06's are single points on the r²SCAN+rVV10 structures. Energies, gaps and charges are taken on four k-points that include Γ, after a search for lower electronic states, which also tries spin in the main method, and in the others if the gap is narrow. A gap is between the last filled and the first empty level there, a defect's included. The smooth cutoff is centred at 570 eV, or 510 eV in HSE06. The film is a bulk cell with no surfaces, whose plane is held at this strain from the same composition's stress-free wurtzite phase (positive is tensile). Its height is free. The cations are in one fixed quasi-random arrangement. Coordinations are Hoppe's effective ones, with their weighted bond lengths. The layered structure is the wurtzite's own cell, relaxed with each column's mean buckling held at zero, so it needn't be a minimum. Two cells' levels are lined up by the mean electrostatic potential at their N atoms. There is no vibrational, surface or interface energy.", "known_errors": ["The checks against measurements give mean differences, for r²SCAN+rVV10 unless another method is named. Our marks were set beforehand. A value's is in brackets, and changes between compositions or stresses have to be within 50% of their size, with 80% going the right way.", "The lattice constant a, against AlScN and GaScN films: 0.8% off on 13 values (mark 1%); the changes are 31% off; 9 of 9 go the right way. This met our marks.", "The ratio c/a, against AlScN, AlBN, GaScN and ZnMgO films: 0.9% off on 20 values (mark 1.5%); the changes are 33% off; 12 of 12 go the right way. This met our marks.", "The HSE06 gap, against AlScN, AlBN, AlYN and ZnMgO films: 12% off on 13 values (mark 10%); the changes are 39% off; 7 of 8 go the right way. This missed our marks.", "The dopant's share past which rock salt is lower than wurtzite, against where it first appears in films: 33% off on 4 values (mark 25%). This missed our marks. It's 49% against 35 to 40% in AlScN, 37% against 58% in ZnMgO, and 19% against 30% in AlCrN.", "Other dopants weren't checked, nor the effects of vacancies or strain.", "VASP's r²SCAN+rVV10 differs by 1% on 7 energies (of 339 meV per formula unit on average).", "In undoped crystals, on 33 energies (of 350 meV per formula unit on average), the differences from the RPA are 3% for r²SCAN+rVV10, 5% for r²SCAN, 9% for PBEsol, 6% for LDA and 4% for HSE06.", "A doped cell's stress-free phases are searched twice, the second time harder. So a lower form may remain.", "Another quasi-random arrangement of the dopants changed 36 energies between phases by 5% on average, and 27 meV per formula unit at most."], "energy_over_the_wurtzite_phase_meV_per_formula_unit": {"layered hexagonal (held flat)": {"r²SCAN+rVV10": 326.9, "r²SCAN": 324.3, "PBEsol": 312.5, "LDA": 324.7, "HSE06": 324.6, "methods_agree_on_the_sign": "yes"}}, "lowest_of_these": {"r²SCAN+rVV10": "wurtzite", "r²SCAN": "wurtzite", "PBEsol": "wurtzite", "LDA": "wurtzite", "HSE06": "wurtzite"}, "changes": {"from": "AlN with B on 16.7% of the cation sites, as a (0001) film at 0% biaxial strain", "the layered hexagonal (held flat) phase's energy over the wurtzite phase's, in meV per formula unit": {"r²SCAN+rVV10": -37.4, "r²SCAN": -34.6, "PBEsol": -39.2, "LDA": -41.9, "HSE06": -36.3, "methods_agree_on_the_sign": "yes"}, "the wurtzite phase's gap, in eV": {"r²SCAN+rVV10": -0.17, "r²SCAN": -0.17, "PBEsol": -0.17, "LDA": -0.17, "HSE06": -0.17, "methods_agree_on_the_sign": "yes"}, "the wurtzite phase's last filled and first empty levels, in eV": {"HSE06": [0.09, -0.08]}}, "phases": {"wurtzite": {"search": "PET-MAD relaxed 17 starts, of which 17 kept this phase, and r²SCAN+rVV10 refined 1.", "r²SCAN+rVV10": {"a_A": 3.048, "c_A": 4.814, "c_over_a": 1.579, "mean_u": 0.3835, "least_and_most_buckling_of_a_column_A": [0.49, 0.77], "volume_per_cation_site_A3": 19.37, "by_element": {"Al": {"coordination": 4.0, "bond_A": 1.886, "bader_charge_e": 2.5}, "B": {"coordination": 3.9, "bond_A": 1.656, "bader_charge_e": 2.18}, "N": {"coordination": 3.7, "bond_A": 1.823, "bader_charge_e": -2.44}}, "mean_stress_in_the_plane_GPa": 4.9}, "r²SCAN": {"a_A": 3.052, "c_A": 4.82}, "PBEsol": {"a_A": 3.055, "c_A": 4.818}, "LDA": {"a_A": 3.032, "c_A": 4.781}, "gap_eV": {"r²SCAN+rVV10": 4.82, "r²SCAN": 4.83, "PBEsol": 4.06, "LDA": 4.31, "HSE06": 5.59}}, "layered hexagonal (held flat)": {"r²SCAN+rVV10": {"a_A": 3.048, "c_A": 4.683, "c_over_a": 1.536, "mean_u": 0.5, "least_and_most_buckling_of_a_column_A": [0.0, 0.0], "volume_per_cation_site_A3": 18.85, "by_element": {"Al": {"coordination": 3.6, "bond_A": 1.845, "bader_charge_e": 2.52}, "B": {"coordination": 2.9, "bond_A": 1.507, "bader_charge_e": 2.27}, "N": {"coordination": 2.9, "bond_A": 1.725, "bader_charge_e": -2.47}}, "mean_stress_in_the_plane_GPa": -10.8}, "r²SCAN": {"a_A": 3.052, "c_A": 4.724}, "PBEsol": {"a_A": 3.055, "c_A": 4.661}, "LDA": {"a_A": 3.032, "c_A": 4.605}, "gap_eV": {"r²SCAN+rVV10": 3.66, "r²SCAN": 3.65, "PBEsol": 3.02, "LDA": 3.21, "HSE06": 4.37}, "last_filled_and_first_empty_levels'_shifts_from_the_wurtzite_phase_eV": {"HSE06": [0.99, -0.22]}}}, "r²SCAN+rVV10_structure_of_the_wurtzite_phase": {"cell_A": [[9.145, 0.0, 0.0], [0.0, 10.56, 0.0], [0.0, 0.0, 9.628]], "fractional_positions": {"Al": "0.9981 0.9983 0.0003; 0.1686 0.2528 0.9997; 0.9994 0.1718 0.2496; 0.1713 0.4237 0.2544; 0.0044 0.9995 0.4996; 0.1725 0.2498 0.5006; 0.9998 0.1664 0.7507; 0.1742 0.4240 0.7429; 0.9949 0.4979 0.0048; 0.1750 0.7462 0.9986; 0.9965 0.6636 0.2499; 0.1756 0.9119 0.2556; 0.0039 0.5021 0.4957; 0.1798 0.7430 0.4984; 0.0024 0.6660 0.7508; 0.1742 0.9106 0.7428; 0.3388 0.0001 0.9990; 0.4994 0.2504 0.9931; 0.3361 0.1640 0.2542; 0.4981 0.4284 0.2526; 0.4938 0.2549 0.5043; 0.3345 0.1704 0.7446; 0.3373 0.5059 0.9893; 0.5014 0.7479 0.0041; 0.4981 0.9102 0.2490; 0.4913 0.7451 0.4914; 0.4981 0.9132 0.7486; 0.8305 0.2497 0.0053; 0.6632 0.1738 0.2438; 0.6575 0.0032 0.4986; 0.8314 0.2521 0.4942; 0.6633 0.1682 0.7543; 0.8267 0.4156 0.7489; 0.6668 0.5003 0.0051; 0.8230 0.7510 0.0049; 0.8259 0.9153 0.2457; 0.6579 0.4999 0.4932; 0.8301 0.7516 0.4957; 0.6548 0.6604 0.7492; 0.8256 0.9172 0.7544", "B": "0.3356 0.9983 0.5053; 0.5029 0.4223 0.7481; 0.3396 0.6545 0.2562; 0.3397 0.5020 0.5007; 0.3404 0.6649 0.7469; 0.6645 0.0000 0.0058; 0.8345 0.4221 0.2593; 0.6688 0.6595 0.2597", "N": "0.0018 0.9958 0.1960; 0.1710 0.2542 0.1960; 0.0021 0.1690 0.4428; 0.1888 0.4256 0.4517; 0.9998 0.9948 0.6953; 0.1660 0.2533 0.6931; 0.9992 0.1674 0.9468; 0.1669 0.4214 0.9408; 0.9832 0.4905 0.2033; 0.1880 0.7372 0.1986; 0.0027 0.6723 0.4430; 0.1879 0.9209 0.4529; 0.9957 0.4995 0.6896; 0.1883 0.7346 0.6945; 0.9971 0.6697 0.9492; 0.1698 0.9147 0.9392; 0.3354 0.9987 0.1897; 0.4956 0.2606 0.1888; 0.3355 0.1478 0.4514; 0.4772 0.4247 0.4453; 0.3366 0.0020 0.6744; 0.4994 0.2724 0.6999; 0.3326 0.1655 0.9380; 0.5020 0.4183 0.9208; 0.3345 0.5194 0.1873; 0.4991 0.7295 0.2046; 0.3353 0.6442 0.4265; 0.4808 0.9216 0.4463; 0.3502 0.5107 0.6831; 0.4816 0.7409 0.6901; 0.3390 0.6689 0.9157; 0.5177 0.9222 0.9484; 0.6625 0.0024 0.1752; 0.8311 0.2721 0.2007; 0.6602 0.1710 0.4387; 0.8325 0.4201 0.4256; 0.6613 0.0019 0.6900; 0.8311 0.2487 0.6898; 0.6663 0.1490 0.9517; 0.8293 0.4148 0.9411; 0.6805 0.5086 0.2064; 0.8109 0.7400 0.2010; 0.6644 0.6672 0.4252; 0.8289 0.9207 0.4399; 0.6486 0.4906 0.6905; 0.8269 0.7476 0.6920; 0.6639 0.6640 0.9406; 0.8136 0.9248 0.9527"}}, "run_times": ["one phase's search with PET-MAD, and its r²SCAN+rVV10 relaxations in our DFT code (96 atoms): 140 s on 4 vCPUs (AMD EPYC).", "one phase's search with PET-MAD, and its r²SCAN+rVV10 relaxations in our DFT code (96 atoms): 214 s on 8 vCPUs (AMD EPYC).", "one phase's r²SCAN+rVV10 relaxations in our DFT code as a clamped film, with starts and steps from PET-MAD (96 atoms): 189 s on 4 vCPUs (AMD EPYC).", "one route's r²SCAN+rVV10 relaxations and elastic bands in our DFT code, with starts and steps from PET-MAD (96 atoms): 647 s on 8 vCPUs (AMD EPYC).", "r²SCAN+rVV10 single points in our DFT code, with a search for lower electronic states and Bader charges (96 atoms): 130 s on 16 vCPUs (AMD EPYC).", "the phases, bands and saddle relaxed again in r²SCAN, in our DFT code, with steps from PET-MAD (96 atoms): 496 s on 8 vCPUs (AMD EPYC).", "r²SCAN single points in our DFT code, with a search for lower electronic states (96 atoms): 37 s on 16 vCPUs (AMD EPYC).", "the phases, bands and saddle relaxed again in PBEsol, in our DFT code, with steps from PET-MAD (96 atoms): 456 s on 8 vCPUs (AMD EPYC).", "PBEsol single points in our DFT code, with a search for lower electronic states (96 atoms): 25 s on 16 vCPUs (AMD EPYC).", "the phases, bands and saddle relaxed again in LDA, in our DFT code, with steps from PET-MAD (96 atoms): 369 s on 8 vCPUs (AMD EPYC).", "LDA single points in our DFT code, with a search for lower electronic states (96 atoms): 13 s on 16 vCPUs (AMD EPYC).", "HSE06 single points in our DFT code, with a search for lower electronic states (96 atoms): 23 s on one H200."]}